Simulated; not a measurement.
{"formula": "GeSeF", "space_group": "C2/m", "property": "effective masses", "method": {"name": "r²SCAN+rVV10 without spin–orbit coupling or phonons, as the bare bands' conductivity masses, averaged over each edge's carriers at 300 K", "program": "The DFT code and BoltzTraP2 26.3.1", "known_error": "In our tests against HSE06 with spin–orbit coupling, r²SCAN's mean masses were 8% off for the electrons of 12 semiconductors and 13% off for the holes of nine, which were mostly too light."}, "notes": ["A carrier's mass is the harmonic mean over directions.", "The distance to the next band is the least at one k-point, among the states within 0.1 eV of the edge.", "Coordinates of k are in the reciprocal axes of the conventional cell.", "The remaining notes are on the crystal's structure and ground state.", "The gap in r²SCAN+rVV10 is typically 20 to 30% too narrow, by our tests."], "structure": {"cell": {"a": 14.712, "b": 3.599, "c": 5.435, "beta": 107.79}, "sites": [["Ge", "4i", 0.0827, 0, 0.4967], ["Se", "4i", 0.3698, 0, 0.7125], ["F", "4i", 0.1483, 0, 0.8248]], "relaxed_in": "r²SCAN+rVV10", "starting_structure": "a calculated one from the Alexandria database"}, "values": {"electron_mass_mₑ": 0.83, "electron_masses_by_direction_mₑ": {"along b": 0.4, "along c": 0.92, "normal to the bc plane": 40}, "electron_density_of_states_mass_mₑ": 2.0, "effective_density_of_conduction_states_at_300_K_per_cm3": 7.1e+19, "conduction_bottom_at": "near k = (0, 0.5, 0.5)", "distance_to_the_next_conduction_band_eV": 1.31, "hole_mass_mₑ": 0.87, "hole_masses_by_direction_mₑ": {"at 4° from the normal to the bc plane": 0.44, "at 4° from c": 1.4, "along b": 2.2}, "hole_density_of_states_mass_mₑ": 1.1, "effective_density_of_valence_states_at_300_K_per_cm3": 2.8e+19, "valence_top_at": "zone-boundary point k = (1, 0, −0.5)", "distance_to_the_next_valence_band_eV": 1.64}, "ground_state": {"method": "r²SCAN+rVV10", "program": "dft", "energy_above_hull_meV_per_atom": 88, "magnetic_order": "none"}, "run_times": {"this_property": ["r²SCAN+rVV10 single point with band energies (6 atoms, 80 k-points, bands at 112 k-points): 19 s on 4 vCPUs (AMD EPYC).", "r²SCAN+rVV10 single point with band energies, 4 runs (6 atoms, 80 k-points): from 9 s (bands at 280 k-points) to 10 s (bands at 320 k-points) on 16 vCPUs, summing to 38 s.", "BoltzTraP2, band interpolation and Boltzmann transport (6 atoms, 2 bands, 611 irreducible k-points): 9 s on 4 vCPUs (AMD EPYC).", "Together these used 12 vCPU-minutes."]}}